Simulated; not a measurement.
{"formula": "Ta5Nb2V", "space_group": "Pbam", "property": "magnetic ground state among collinear orders", "method": {"name": "r²SCAN", "program": "dft", "known_error": "On metals of V to Ni other than oxides and halides in our tests, it told rightly whether a magnet has a net moment or is an antiferromagnet in 82 of 96, made strong magnets' net moments 14% too large on average, and gave moments to 13 of 22 that have no magnetic order. Its competing phases and elements may have used any of our builds. Put on one zero, their energies agreed within 0.13 meV per atom in nine of ten, but about one magnetic run in fifty ended in another state."}, "notes": ["The moments are spins alone, and a site's is that within a sphere whose radius is about 0.4 of its atom's shortest bond.", "A label such as Ta2 counts that element's sites, in the structure's order.", "The values with spin–orbit coupling rest on a further run, with no atom moved and the spins started along c. All the others leave it out.", "Plain r²SCAN's moments in the antiferromagnetic metals that we tested were about right where the measured ones are large, but 1 to 2 μB too high where those are about 2 μB or less. Plain r²SCAN also gives moments, small or large, to many metals that have no magnetic order."], "caution": "Some of these results are doubtful; see the notes after them.", "values": {"magnetic_order": "antiferromagnetic", "kind_of_order_is_decided_in_this_method": true, "net_moment_μB_per_formula_unit": 0.0, "site_moments_μB": {"Ta2": [0.07, -0.07], "V": [1.61, -1.61]}, "with_spin_orbit": {"sizes_of_spin_moments_μB": {"V": 1.6}}, "without_it_on_the_same_k_points": {"sizes_of_spin_moments_μB": {"V": 1.61}}, "list_of_orders": [{"order": "the ground state's order (spins opposed in all of the V–V pairs at 3.28 Å, half at 6.55 Å and 1/4 at 7.33 Å)", "energy_meV_per_magnetic_atom": -54}, {"order": "spins opposed in half of the V–V pairs at 3.28 Å, all at 6.55 Å and half at 7.33 Å", "energy_meV_per_magnetic_atom": -49}, {"order": "spins opposed in all of the V–V pairs at 3.28 Å, none at 6.55 Å and all at 7.33 Å", "energy_meV_per_magnetic_atom": -36}, {"order": "spins opposed in all of the V–V pairs at 3.28 Å, none at 6.55 Å and 3/4 at 7.33 Å", "energy_meV_per_magnetic_atom": -32}, {"order": "parallel spins", "energy_meV_per_magnetic_atom": 0}]}, "structure": {"cell": {"a": 6.559, "b": 13.116, "c": 3.283}, "sites": [["Ta", "2a", 0, 0, 0], ["Ta", "4g", 0.005, 0.25, 0], ["Ta", "4h", 0.2422, 0.6227, 0.5], ["Nb", "4h", 0.2497, 0.3763, 0.5], ["V", "2c", 0, 0.5, 0]], "relaxed_in": "r²SCAN", "starting_structure": "a calculated one from the Alexandria database"}, "ground_state": {"method": "r²SCAN", "program": "dft", "energy_above_hull_meV_per_atom": 47}, "notes_on_the_results": {"notes": ["By their coarse meshes of k-points, the list's energies can be several meV off.", "Spins are opposed in all of the V–V pairs at 3.28 Å. The spins form (101) layers 1.5 Å apart, two up and two down.", "This is the lowest state found from ten collinear starts. The list's distances and energies, per V, are from rougher runs with fewer k-points, on the structure relaxed from parallel spins. With the two compared states relaxed and with the full k-points, this state lies 63 meV per V below parallel spins. The list leaves out further states, from −29 up.", "By our own fit to the orders' energies, the couplings compete. So a non-collinear order, which this search leaves out, may be lower."]}}